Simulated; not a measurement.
{"formula": "SiC", "crystal": "4H-SiC", "space_group": "P6_3mc", "property": "how much a point defect lowers the lattice thermal conductivity", "of": {"defect": "B on C's site", "site": "2a (0, 0, 0.1874)", "charge": -1, "unpaired_electrons": 0, "guest's_distance_from_that_site_in_r²SCAN_Å": 0.01, "masses_amu": {"B": 10.8, "C": 12.0}, "1e20_per_cm3_as_percent_of_the_atoms": 0.1}, "series": ["Defects on C's site in 4H-SiC, at a charge of −1, as scatterers of heat", "B on C's site in 4H-SiC, at each charge, as a scatterer of heat", "B on C's site in different crystals, at a charge of −1, as a scatterer of heat"], "method": {"programs": "VASP 6.6.1 for the forces, phono3py 4.13 for three-phonon scattering and the Boltzmann equation, FourPhonon 1.3 for four-phonon scattering, and our own scripts for the sum over the three lowest branches, isotope scattering (by Tamura's formula), relaxations, force constants and T-matrix", "steps": ["The defect's spin and starting structure were taken from a separate search of ours in VASP, among several structures. By that search's energies in r²SCAN, set against HSE06's band edges, this is its stable charge for Fermi levels from 0.85 to 3.14 eV above the valence-band top, in a gap of 3.14 eV.", "It was relaxed in r²SCAN in supercells of 72 and 256 sites, and from r²SCAN's structure in HSE06 and in PBEsol in 72, each at that method's own lattice constants, in a uniform background charge. Since one k-point can distort a defect in the small supercell, r²SCAN relaxed it there with 3 symmetric ones, and the force that one alone then leaves was taken out of the other two methods' relaxations. Its distances and stretching constants are given for the large supercell in r²SCAN, and for the small one in the other two.", "In each of those, force constants were calculated for the guest and its first neighbours, and for any far-moved or spin-bearing atoms and their neighbours, by moves of ±0.02 Å, with symmetry used for equivalent atoms. In r²SCAN's small supercell that was done for the nearest 18 atoms, out to about the second neighbours, and every method takes the outer ones' part from there. HSE06 and PBEsol take the change from the small supercell to the large one from r²SCAN. Further out, to about 8 Å, the change in the force constants comes from the defect's strain and the pure crystal's third-order constants.", "Each phonon's rate of scattering is the T-matrix's, which holds to all orders for one defect in an endless crystal (after Mingo and others, 2010). It's averaged over the defect's orientations, multiplied by the concentration, and added to the phonon's other rates. A rate that is given for a frequency is a weighted mean over the phonons within about 12% of it, each scaled to it as the fourth power (or within about 20% and as the square, for the pure crystal's). So near a sharp resonance it can be far from the rate at that very frequency. Mass and bonds interfere, so their separate parts don't add up to the whole. A resonance here is a frequency at which one scattering channel's phase shift rises through an odd multiple of π/2, where that channel scatters as strongly as it can. It may be sharp or very broad, and is counted only if the shift goes on by at least 0.1π before it falls back. The shifts are found with the crystal's spectrum smoothed over about 0.2% of its highest frequency, so a resonance that needs a sharper feature of that spectrum, such as a flat band's edge, isn't counted. In 200 tests on coarser grids of frequencies and wavevectors, 96% gave the same result within 3%. In the others the lowest resonance moved by up to 60%, or was found on only one grid.", "The pure crystal was relaxed in each method, at 0 K and with no thermal expansion. HSE06's was relaxed in r²SCAN with the hybrid's change in the forces and stress added, as found in a supercell of 72 atoms.", "Its harmonic force constants come from moving each atom by ±0.02 Å, in r²SCAN in a supercell of 256 atoms. HSE06's and PBEsol's are those, plus the method's own difference from r²SCAN in 72 atoms. Each supercell has one k-point, away from Γ, and a cutoff of 420 eV. The dipoles' long-range part has VASP's Born charges in PBEsol, and the electronic permittivity in r²SCAN from our DFT code. It's multiplied by 1.02 in HSE06 and 0.92 in PBEsol, as fitted to their distant force constants.", "Its third- and fourth-order constants were fitted to the forces in small, randomly shaken supercells, in r²SCAN and in PBEsol. HSE06 has no fit of its own. It takes r²SCAN's, with the third order multiplied by 1.03, the ratio of the two methods' cubic forces in one shaken supercell.", "The conductivity is the lattice's alone, with three-phonon, four-phonon and natural isotope scattering, and is a mean over directions unless one is named. Relaxation times were summed over a mesh of 3,703 wavevectors, except in the three lowest branches, which our own script summed over 6,000 distinct ones that crowd towards Γ. There the three- and four-phonon rates are interpolated, with the three-phonon ones near Γ calculated on meshes two and four times as fine. For longer waves than were calculated, both are taken to fall as the square of the frequency. What the full solution of the Boltzmann equation adds to the relaxation times' result was taken from a mesh of 1,125 wavevectors, and the tunnelling between branches was added."], "known_error": "This method missed our pass mark against measurements at 300 K. For 11 impurities that give few free carriers, r²SCAN's added thermal resistivity is typically off by a factor of 1.6, either way, where the mark was 1.5. The worst three are off by 2.5 to 3, and the conductivity itself typically by 22%. Of 21 pairs of their samples that differ clearly, 15 are in the right order. A twelfth impurity gave no result. It's much worse for dopants that give free carriers. For five in Si, 3C-SiC and GaN, the measured added resistivity is typically four times r²SCAN's, and can be far more, probably because the carriers' own scattering is left out. So these values aren't those of a crystal with that many free carriers. The change in the force constants is cut off beyond the nearest atoms, in every method alike. Against r²SCAN's own forces for a frozen sound wave, on ten dopants, that put the bonds' part of the scattering off by about 10% in the middle of the acoustic band, and by a typical factor of 1.5 (2.7 at worst) at the lowest frequencies tested, either way. Against published calculations of 12 defects, r²SCAN's added resistivity is within 40% for nine. For three shallow dopants it's about two to four times smaller than theirs, which we haven't explained."}, "results": {"r²SCAN": {"mean_conductivity_at_300_K_without_free_carriers_W_per_m_K": {"pure": 412, "1e17 per cm³": 412, "1e18 per cm³": 412, "1e19 per cm³": 408, "1e20 per cm³": 381, "1e21 per cm³": 276}, "defects_per_cm3_that_lower_it_by": {"a tenth": 1.5e+20, "half": "over 1e21"}, "with_1e20_defects_per_cm3": {"fall_at_300_K_percent": 7.4, "added_thermal_resistivity_at_300_K_m_K_per_kW": 0.2, "conductivity_at_300_K_with_part_of_the_scattering_W_per_m_K": {"the change of mass alone": 412, "the change of the bonds alone": 379}, "other_conductivities_W_per_m_K": {"across c, at 300 K": {"pure": 438, "with_defects": 403}, "along c, at 300 K": {"pure": 360, "with_defects": 338}, "at 200 K": {"pure": 898, "with_defects": 802}, "at 400 K": {"pure": 260, "with_defects": 245}, "at 600 K": {"pure": 150, "with_defects": 144}, "with boundaries that limit free paths to 20 nm, at 300 K": {"pure": 32.1, "with_defects": 30.9}, "with boundaries that limit free paths to 100 nm, at 300 K": {"pure": 93.8, "with_defects": 86.9}, "with boundaries that limit free paths to 1000 nm, at 300 K": {"pure": 233, "with_defects": 211}}, "below_which_half_of_the_heat_is_carried_by_relaxation_times_at_300_K": {"frequency_THz": {"pure": 5.1}, "free_path_nm": {"pure": 700}}, "mean_scattering_rates_of_phonons_at_300_K_per_ns": {"2 THz": {"by_the_defects": 0.011, "by_their_mass_alone": 0.00013, "by_their_bonds_alone": 0.011, "in_the_pure_crystal": 1.9}, "3 THz": {"by_the_defects": 0.052, "by_their_mass_alone": 0.00065, "by_their_bonds_alone": 0.053, "in_the_pure_crystal": 6.6}, "4 THz": {"by_the_defects": 0.17, "by_their_mass_alone": 0.0021, "by_their_bonds_alone": 0.17, "in_the_pure_crystal": 6.6}, "6 THz": {"by_the_defects": 0.97, "by_their_mass_alone": 0.012, "by_their_bonds_alone": 1.1, "in_the_pure_crystal": 22}, "8 THz": {"by_the_defects": 6.8, "by_their_mass_alone": 0.047, "by_their_bonds_alone": 7.9, "in_the_pure_crystal": 30}, "12 THz": {"by_the_defects": 17, "by_their_mass_alone": 0.08, "by_their_bonds_alone": 18, "in_the_pure_crystal": 100}}}, "lowest_resonance": "none up to 13 THz, below which over 90% of the pure crystal's heat is carried", "the_guest's_neighbours": [{"to": "4 Si", "distance_Å": 1.9, "stretching_constant_eV_per_Å2": 13.7}], "C's_neighbours_in_the_pure_crystal": [{"to": "4 Si", "distance_Å": 1.89, "stretching_constant_eV_per_Å2": 10.1}], "principal_stiffnesses_against_moving_that_atom_alone_eV_per_Å2": {"B": [27.0, 27.3, 27.3], "C in the pure crystal": [25.3, 25.3, 25.5]}}, "HSE06": {"mean_conductivity_at_300_K_without_free_carriers_W_per_m_K": {"pure": 454, "1e17 per cm³": 454, "1e18 per cm³": 453, "1e19 per cm³": 449, "1e20 per cm³": 415, "1e21 per cm³": 290}, "defects_per_cm3_that_lower_it_by": {"a tenth": 1.2e+20, "half": "over 1e21"}, "with_1e20_defects_per_cm3": {"fall_at_300_K_percent": 8.5, "added_thermal_resistivity_at_300_K_m_K_per_kW": 0.2, "conductivity_at_300_K_with_part_of_the_scattering_W_per_m_K": {"the change of mass alone": 453, "the change of the bonds alone": 412}, "other_conductivities_W_per_m_K": {"across c, at 300 K": {"pure": 482, "with_defects": 439}, "along c, at 300 K": {"pure": 396, "with_defects": 368}, "at 200 K": {"pure": 973, "with_defects": 855}, "at 400 K": {"pure": 287, "with_defects": 268}, "at 600 K": {"pure": 165, "with_defects": 158}, "with boundaries that limit free paths to 20 nm, at 300 K": {"pure": 33.0, "with_defects": 31.7}, "with boundaries that limit free paths to 100 nm, at 300 K": {"pure": 98.2, "with_defects": 90.2}, "with boundaries that limit free paths to 1000 nm, at 300 K": {"pure": 251, "with_defects": 224}}, "below_which_half_of_the_heat_is_carried_by_relaxation_times_at_300_K": {"frequency_THz": {"pure": 5.1}, "free_path_nm": {"pure": 820}}, "mean_scattering_rates_of_phonons_at_300_K_per_ns": {"2 THz": {"by_the_defects": 0.012, "by_their_mass_alone": 0.00013, "by_their_bonds_alone": 0.012, "in_the_pure_crystal": 1.8}, "3 THz": {"by_the_defects": 0.059, "by_their_mass_alone": 0.00065, "by_their_bonds_alone": 0.06, "in_the_pure_crystal": 6.0}, "4 THz": {"by_the_defects": 0.19, "by_their_mass_alone": 0.0021, "by_their_bonds_alone": 0.19, "in_the_pure_crystal": 5.9}, "6 THz": {"by_the_defects": 1.1, "by_their_mass_alone": 0.012, "by_their_bonds_alone": 1.2, "in_the_pure_crystal": 20}, "8 THz": {"by_the_defects": 7.8, "by_their_mass_alone": 0.048, "by_their_bonds_alone": 9.1, "in_the_pure_crystal": 30}, "12 THz": {"by_the_defects": 18, "by_their_mass_alone": 0.083, "by_their_bonds_alone": 19, "in_the_pure_crystal": 91}}}, "lowest_resonance": "none up to 13 THz, below which over 90% of the pure crystal's heat is carried", "the_guest's_neighbours": [{"to": "4 Si", "distance_Å": 1.9, "stretching_constant_eV_per_Å2": 14.2}], "C's_neighbours_in_the_pure_crystal": [{"to": "4 Si", "distance_Å": 1.88, "stretching_constant_eV_per_Å2": 10.6}], "principal_stiffnesses_against_moving_that_atom_alone_eV_per_Å2": {"B": [27.4, 27.7, 27.7], "C in the pure crystal": [26.1, 26.1, 26.2]}}, "PBEsol": {"mean_conductivity_at_300_K_without_free_carriers_W_per_m_K": {"pure": 415, "1e17 per cm³": 415, "1e18 per cm³": 414, "1e19 per cm³": 410, "1e20 per cm³": 378, "1e21 per cm³": 259}, "defects_per_cm3_that_lower_it_by": {"a tenth": 1.2e+20, "half": "over 1e21"}, "with_1e20_defects_per_cm3": {"fall_at_300_K_percent": 8.9, "added_thermal_resistivity_at_300_K_m_K_per_kW": 0.24, "conductivity_at_300_K_with_part_of_the_scattering_W_per_m_K": {"the change of mass alone": 414, "the change of the bonds alone": 375}, "other_conductivities_W_per_m_K": {"across c, at 300 K": {"pure": 440, "with_defects": 399}, "along c, at 300 K": {"pure": 363, "with_defects": 336}, "at 200 K": {"pure": 888, "with_defects": 772}, "at 400 K": {"pure": 262, "with_defects": 244}, "at 600 K": {"pure": 151, "with_defects": 144}, "with boundaries that limit free paths to 20 nm, at 300 K": {"pure": 31.6, "with_defects": 30.2}, "with boundaries that limit free paths to 100 nm, at 300 K": {"pure": 92.0, "with_defects": 83.8}, "with boundaries that limit free paths to 1000 nm, at 300 K": {"pure": 230, "with_defects": 205}}, "below_which_half_of_the_heat_is_carried_by_relaxation_times_at_300_K": {"frequency_THz": {"pure": 4.9}, "free_path_nm": {"pure": 850}}, "mean_scattering_rates_of_phonons_at_300_K_per_ns": {"2 THz": {"by_the_defects": 0.015, "by_their_mass_alone": 0.00015, "by_their_bonds_alone": 0.015, "in_the_pure_crystal": 2.2}, "3 THz": {"by_the_defects": 0.077, "by_their_mass_alone": 0.00075, "by_their_bonds_alone": 0.079, "in_the_pure_crystal": 6.0}, "4 THz": {"by_the_defects": 0.25, "by_their_mass_alone": 0.0024, "by_their_bonds_alone": 0.26, "in_the_pure_crystal": 5.8}, "6 THz": {"by_the_defects": 1.6, "by_their_mass_alone": 0.014, "by_their_bonds_alone": 1.8, "in_the_pure_crystal": 23}, "8 THz": {"by_the_defects": 13, "by_their_mass_alone": 0.061, "by_their_bonds_alone": 15, "in_the_pure_crystal": 35}, "12 THz": {"by_the_defects": 18, "by_their_mass_alone": 0.073, "by_their_bonds_alone": 19, "in_the_pure_crystal": 100}}}, "lowest_resonance": "none up to 12 THz, below which over 90% of the pure crystal's heat is carried", "the_guest's_neighbours": [{"to": "4 Si", "distance_Å": 1.91, "stretching_constant_eV_per_Å2": 13.7}], "C's_neighbours_in_the_pure_crystal": [{"to": "4 Si", "distance_Å": 1.89, "stretching_constant_eV_per_Å2": 10.2}], "principal_stiffnesses_against_moving_that_atom_alone_eV_per_Å2": {"B": [25.6, 26.0, 26.0], "C in the pure crystal": [24.3, 24.3, 24.3]}}}, "agreement": "At 300 K, 1e20 of these defects per cm³ lower the mean conductivity by 7.4% in r²SCAN, 8.5% in HSE06 and 8.9% in PBEsol. So the methods roughly agree on the added resistivity, whose largest value is 1.21 times the smallest. Beside that of the C that it replaces, the guest's mean stiffness is 7% higher in r²SCAN, 6% higher in HSE06 and 7% higher in PBEsol. In every method the change of the bonds alone scatters more than that of mass. None of them has a resonance in the range that was searched.", "structure": {"host": {"cell_in_Å": {"r²SCAN": {"a": 3.076, "c": 10.071}, "HSE06": {"a": 3.069, "c": 10.048}, "PBEsol": {"a": 3.079, "c": 10.08}}, "sites_in_r²SCAN": [["Si", "2a", 0.0, 0.0, 0.0], ["Si", "2b", 0.3333, 0.6667, 0.25], ["C", "2a", 0.0, 0.0, 0.1874], ["C", "2b", 0.3333, 0.6667, 0.4381]], "starting_structure": "a calculated one from the Alexandria database"}, "the_guest's_place_in_r²SCAN_as_fractions_of_the_cell": [0.0, 0.0, 0.188], "nearby_atoms_in_r²SCAN_in_Å_from_the_guest_with_x_along_a_and_y_in_the_plane_of_a_and_b": [["B", 0.0, 0.0, 0.0], ["Si", 0.0, 1.8, 0.63], ["Si", 1.56, -0.9, 0.63], ["Si", -1.55, -0.9, 0.63], ["Si", 0.0, 0.0, -1.91], ["C", -1.55, 2.69, 0.0], ["C", 1.55, -2.69, 0.0], ["C", -3.1, 0.0, 0.0], ["C", -1.55, -2.69, 0.0], ["C", 1.55, 0.89, -2.54], ["C", 3.11, 0.0, 0.0], ["C", 1.55, 2.69, 0.0], ["C", -1.55, 0.89, -2.54], ["C", -1.55, -0.9, 2.54], ["C", 0.0, -1.79, -2.54], ["Si", 0.0, 0.0, 3.12], ["C", 0.0, 1.8, 2.54], ["C", 1.56, -0.9, 2.54]]}, "notes": {"on all the methods": ["These values are for this defect alone, spread at random, with no clusters or precipitates. The higher concentrations may be far more than the crystal can dissolve.", "A charged defect comes with free carriers or with other defects that balance its charge, and their own scattering is left out, as is any heat that carriers conduct. For a shallow dopant, the free carriers can scatter more than the dopant does.", "The charge's pull on the ions is included only within the supercell. In 16 tests in r²SCAN, carrying it on to 11 Å by Coulomb's law typically raised the added resistivity by about 10% (from −4 to +21%), so it's probably a little low here, unless other charges screen that pull. The rates at the lowest frequencies typically rose by half, and at most nearly threefold, while some others fell. In 56 more tests it moved the lowest resonance by over 10% in about a tenth, and at most by a factor of two.", "Spin–orbit coupling is left out.", "In r²SCAN, the added resistivity at 1e20 per cm³ changes by 1.5% without the finest mesh of wavevectors, by relaxation times, and by 21% if the second neighbours' own force constants come from the strain alone. So the change in the bonds reaches far, and some of it probably lies beyond the atoms that were moved.", "The pure crystal's own force constants and scattering rates were calculated once beforehand, in 392 core-hours, which the runs below leave out.", "VASP prints its BRMIX warning once in a charged cell's first, rough run, since that starts from neutral atoms' density. That one is harmless."]}, "run_times": ["r²SCAN relaxation in VASP, 2 runs (72 to 256 atoms): 162 to 1,450 s each on 32 vCPUs (AMD EPYC, Intel Xeon).", "r²SCAN relaxation in VASP (72 atoms): 49 s on 16 vCPUs (AMD EPYC).", "r²SCAN force constants in VASP (72 atoms): 937 s on 16 vCPUs (Intel Xeon).", "the change in the force constants, and the supercell's stability, 4 runs: 2 to 3 s each on 4 vCPUs (AMD EPYC).", "r²SCAN force constants in VASP, 3 runs (256 atoms): 1,228 to 2,697 s each on 32 vCPUs (AMD EPYC, Intel Xeon).", "the T-matrix, and the Boltzmann equation in phono3py, 3 runs: 238 to 1,332 s each on 16 vCPUs (AMD EPYC, Intel Xeon).", "the scattering's phase shifts, for any resonances, 3 runs: 66 to 72 s each on 16 vCPUs (AMD EPYC, Intel Xeon).", "HSE06 relaxation in VASP (72 atoms): 289 s on 16 vCPUs (Intel Xeon).", "HSE06 force constants in VASP (72 atoms): 1,618 s on 16 vCPUs (AMD EPYC).", "PBEsol relaxation in VASP (72 atoms): 38 s on 16 vCPUs (Intel Xeon).", "PBEsol force constants in VASP (72 atoms): 362 s on 16 vCPUs (AMD EPYC)."]}